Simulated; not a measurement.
{"formula": "BaAg2S2", "space_group": "P-3m1", "property": "core-level binding energy in X-ray photoemission", "of": {"line": "Ba 3d5/2"}, "method": {"name": "HSE06 without the valence electrons' spin–orbit coupling, with a core electron taken out of one atom in a supercell of 45 atoms, and the valence electrons relaxed (ΔSCF)", "program": "dft", "known_error": "In our tests without moments, this calculation in HSE06 put 15 measured lines of elements past Ti too low by 0.4 to 2.8 eV, and in our runs it put the 3d lines of Ba and Cs about 5 eV below estimates that add r²SCAN's shift to the metal's measured line, so only differences between one element's crystals should be set against measurements."}, "notes": ["The hole leaves the supercell charged. The DFT code adds 0.31 eV for its periodic images, with the electrons' permittivity of 6.3 to 6.5 that it gives in r²SCAN.", "Counted from the valence band's top, an energy tells as much of that top as of the atom's charge, and a spectrum that is counted from the Fermi level would lie higher.", "The energies are the calculation's own, with no measured line to set their scale. In the supercell, the DFT code's search for a lower state of the electrons was off. Satellites, vibrations and surfaces are left out.", "The remaining notes are on the crystal's structure and ground state.", "A real form can lie above another if it is made at high pressure or temperature. DFT can also misrank two forms, as r²SCAN puts rutile above anatase, and hcp Co above bcc.", "r²SCAN puts Cu's and Ag's filled d levels too high, so such a compound's gap is typically 0.6 to 1.1 eV too narrow, and can close."], "caution": "The crystal's structure or ground state is in some doubt; see the notes after the results.", "structure": {"cell": {"a": 4.385, "c": 7.241}, "sites": [["Ag", "2d", "1/3", "2/3", 0.3764], ["Ba", "1a", 0, 0, 0], ["S", "2d", "1/3", "2/3", 0.7441]], "relaxed_in": "r²SCAN", "starting_structure": "a measured one from the Crystallography Open Database"}, "values": {"binding_energy_from_the_valence_band_top_eV": 774.8, "counted_from": "the valence band's top"}, "ground_state": {"method": "r²SCAN", "program": "dft", "energy_above_hull_meV_per_atom": 26, "magnetic_order": "none"}, "notes_on_the_results": {"notes": ["The same calculation in plain r²SCAN gives 778.03 eV. Part of that difference is the core's own, and alike in all of the element's crystals.", "The remaining notes are on the crystal's structure and ground state.", "The crystal lies 26 meV per atom above another structure of this formula, one from our own calculations in space group R-3."]}, "run_times": {"this_property": ["HSE06 single point (5 atoms, 81 k-points): 8 s on 16 vCPUs (AMD EPYC).", "r²SCAN DFPT permittivity and Born charges with their ground state (5 atoms, 196 k-points, 196-point k-mesh for the density and further k-points of its own for the field's response): 28 s on 4 vCPUs (Intel Xeon).", "pydefect, image-charge correction: 2 s on 4 vCPUs (AMD EPYC).", "HSE06 ΔSCF core-level binding energy from a ground state and a spin-polarised core-hole run (45 atoms, 9 k-points): 14 min on 32 vCPUs (Intel Xeon).", "r²SCAN single point (5 atoms, 81 k-points): 3 s on 4 vCPUs (Intel Xeon).", "r²SCAN ΔSCF core-level binding energy from a ground state and a spin-polarised core-hole run (45 atoms, 9 k-points): 48 s on 16 vCPUs (AMD EPYC).", "Together these used 7.5 vCPU-hours."]}}